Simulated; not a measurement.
{"property": "capture of carriers at a defect's level", "host": "zinc-blende GaAs", "formula": "GaAs", "space_group": "F-43m", "defect": "Si on a site of As next to Zn on a site of Ga", "symbol": "Si_As–Zn_Ga", "level": "(-1/-2)", "series": ["Capture at the levels of Si_As–Zn_Ga in zinc-blende GaAs", "Capture at the (-1/-2) level of Si_As in zinc-blende GaAs, alone and with a neighbouring defect", "Capture at the (-1/-2) level of Zn_Ga in zinc-blende GaAs, alone and with a neighbouring defect"], "method": "Every value is calculated by DFT, and not measured, in our plane-wave PAW DFT code. Each is under its method's name: the screened hybrid HSE06; DD-r²SCAN, which is r²SCAN with a share of 1/ε∞ = 0.086 of unscreened exact exchange; the middle-range hybrid HISS; or plain r²SCAN, whose gap is too narrow. The cell has 216 sites, on r²SCAN's lattice, with one mean-value k-point and smooth cutoffs centred on 300 eV (HSE06 and HISS) and 360 eV (DD-r²SCAN and r²SCAN). The defect's runs and the band edges take large frozen cores for As. Each charge's start came from a search of many sites, shapes and spins in r²SCAN and HSE06, on an earlier build. HSE06 relaxed those starts. To find two states that a downhill path joins, one charge's structure is then given the other charge and relaxed. Each method relaxed both states at those spins, and followed each along the line through the minima, with closed shells kept unpolarised. Lower electronic states were searched for at both minima's structures, and not at the other points. The points take a looser SCF tolerance than the default, which moved a test's energy by under 0.2 meV. Where the carrier leaves its orbital on the defect, the difference of the two curves is extended as a straight line. Levels have Kumagai and Oba's correction (Phys. Rev. B 89, 195205), and count from that method's own band edges. The ions beyond the cell are added, as a second vibration that a point charge displaces, to the relaxation energies, Huang–Rhys factors, light, barriers and cross-sections. Cross-sections follow Alkauskas, Yan and Van de Walle (Phys. Rev. B 90, 075202), on each method's anharmonic curves. All take HSE06's electron–phonon coupling with the bands within 26 meV of the edge, uncorrected for the cell's charge, and a point charge's Sommerfeld factor at HSE06's harmonic mean mass. That analysis is by our own code. There is no spin–orbit coupling, dispersion term, vibrational entropy or narrowing of the gap by vibrations.", "lab_check": {"result": "This kind missed most of the marks that were set before it was compared with measurements. Only its levels passed. The figures are HSE06's, mostly for Si, Ge and GaN, and no gate oxide or silicon nitride was checked.", "levels": "Passed in HSE06 and DD-r²SCAN, and missed in the other two. 55 of 57 were found, and missed by 0.13 eV on average (10% of the gap), and by up to 0.67. DD-r²SCAN's missed by 0.13, HISS's by 0.18 and r²SCAN's by 0.28. Differences within a host missed by 0.14 eV, which is 90% of their mean size, though those over 0.2 eV had the right sign in 93% of pairs. The only three in oxides (Ga₂O₃ and ZnO) were all about 0.4 eV too shallow (34 to 71% of their depth). HSE06's gaps of GaN and AlN are 8% too narrow, and the other hybrids' 5 to 16% too wide. Oxides' gaps may be further off.", "relaxation_energies": "Missed. 20 were too large by 0.17 eV on average (53% of the measured mean), as an offset and not a factor, and the other hybrids' were larger still. In GaN about 0.07 eV of that comes from how the measured ones are defined. Changes within a host were good to 28%, and those over 0.1 eV had the right sign in 96% of pairs. Ten phonon energies were 37% too low, largely as they leave out the ions beyond the cell.", "light": "Missed. All 16 energies were too low, by 0.45 eV on average (17%; DD-r²SCAN's missed by 12% and HISS's by 11%) and by up to 1.3 in ZnO, though changes over 0.2 eV within a host all had the right sign. Ten widths in GaN were within 11% on average, but their order was unreliable.", "cross_sections": "Missed badly. 30 of 44 got a value. The 16 that release under three times their relaxation energy were off by a median factor of 10, and by up to 10⁵. The other 14 were off by a median factor of about 6,000, and by up to 10¹⁰ or more, nearly all too low, as were all 7 at attractive centres.", "barriers": "Missed. The cross-sections' own had a value for only 11, which missed by 0.02 eV on average, or as much as their size. Of the 16 classical barriers on the curves, 8 were under 0.1 eV, and the rest were 0.12 to 2.3 eV. So a high barrier or a small cross-section here doesn't show that the real capture is slow."}, "known_error": "A random sample, of 69 levels of 25 defects, was repeated in HSE06 in a cell about twice as large, at one k-point. In gaps over 2 eV the levels moved by 0.3% of the gap on average, the relaxation energies by 1.5% of their mean and the barriers by 5% of theirs. In narrower gaps those were 1.3%, 7% and 27%, the last mostly in a few cases. Cross-sections typically moved under twofold, but at worst by over 10⁵ (in Ge). By the later, fuller set of those repeats, about one in nine distances between the minima, and one in seven Huang–Rhys factors, moved by 10% or more. Searching 26 crossings in all coordinates changed their barriers by about 20% of their mean, and lowered 5 by over 0.1 eV. In a small cell, VASP's HSE06 repeated 172 sums of the two relaxation energies to 0.3% of their mean in the wider gaps, and to 0.5% in the narrower. In one more it ended in another electronic state, and was 55% higher. A barrier that rests on an extended curve is rough. Searching 61 defects again, with three times the random moves, found a lower state at 7 of their 183 stable charges (4%).", "definitions": "Q is the mass-weighted distance along the straight line from the higher charge's minimum (x = 0) to the lower's (x = 1). A charge's relaxation energy is its energy at the other's structure above its own minimum. Its phonon energy is from the cell's curvature along Q about that minimum, and its Huang–Rhys factor counts the phonons in its relaxation. A barrier on the curves is the least classical energy at which the two states meet, with the carrier at its band's edge. Tunnelling or a crossing off the line can make a real activation energy far lower, and a repulsive centre's field adds to it. Marcus's is (released − λ)²/4λ, for the mean relaxation energy λ, where the two are within twofold. A capture is inverted if it releases more than the final charge's relaxation energy. Light's energies are vertical ones, between the level and that band's edge. They're given where they lie in the gap and both charges keep the carrier on the defect, and don't show that it glows. A width is at half height, for a Gaussian. It takes one vibration along the line for all those in the cell, and so is narrower than they would give wherever soft and stiff ones both take part. A cross-section is for direct capture by many phonons alone, into one final structure, and is the coefficient over √(3kT/m), with the density-of-states mass. It leaves out capture through excited or hydrogen-like states, other vibrations, Auger capture and light, so a real one can be far larger. The carrier is taken to be in its band, though many oxides trap holes by themselves. A host's atom between the sites, with an empty site beside it, has sometimes just swung aside by about 1 Å, with its bonds whole. A small v is a vacancy.", "notes_with_values_in_HSE06_unless_they_name_another_method": ["Some of these results are doubtful; see the notes after them."], "band_gap_eV": {"HSE06": 1.35, "DD-r²SCAN": 1.35, "HISS": 1.72, "r²SCAN": 0.96}, "level_above_valence_band_eV": {"HSE06": 0.61, "DD-r²SCAN": 0.61, "HISS": 0.77, "r²SCAN": 0.44}, "distance_between_the_minima_u½Å": {"HSE06": 2.25, "DD-r²SCAN": 2.15, "HISS": 2.37, "r²SCAN": 1.88}, "longest_move_of_an_atom_Å": {"HSE06": 0.11, "DD-r²SCAN": 0.11, "HISS": 0.15, "r²SCAN": 0.08}, "part_of_each_relaxation_energy_from_ions_beyond_the_cell_eV": 0.01, "states": [{"charge": -1, "net_spin_μB": 1, "structure_in_HSE06": "One Zn lies on a 4-fold site of Ga, with 3 As at 2.43 to 2.44 Å and 1 Si at 2.55 Å. One Si lies on a 4-fold site of As, with 3 Ga at 2.38 Å and 1 Zn at 2.55 Å. Those two atoms are 2.55 Å apart.", "relaxation_is_a_rough_one_from_an_extended_curve_in": "r²SCAN", "relaxation_energy_eV": {"HSE06": 0.18, "DD-r²SCAN": 0.15, "HISS": 0.25, "r²SCAN": 0.11}, "phonon_energy_meV": {"HSE06": 16, "DD-r²SCAN": 16, "HISS": 18, "r²SCAN": 15}, "Huang_Rhys_factor": {"HSE06": 10.0, "DD-r²SCAN": 9.2, "HISS": 14.0, "r²SCAN": 6.8}}, {"charge": -2, "net_spin_μB": 0, "structure_in_HSE06": "One Zn lies on a 4-fold site of Ga, with 1 Si at 2.35 Å and 3 As at 2.46 Å. One Si lies on a 4-fold site of As, with 1 Zn at 2.35 Å and 3 Ga at 2.36 Å. Those two atoms are 2.35 Å apart.", "relaxation_energy_eV": {"HSE06": 0.25, "DD-r²SCAN": 0.23, "HISS": 0.34, "r²SCAN": 0.16}, "phonon_energy_meV": {"HSE06": 21, "DD-r²SCAN": 21, "HISS": 24, "r²SCAN": 19}, "Huang_Rhys_factor": {"HSE06": 12.0, "DD-r²SCAN": 11.0, "HISS": 14.0, "r²SCAN": 7.9}}], "electron_capture": {"reaction": "Si_As–Zn_Ga(-1) + e⁻ → Si_As–Zn_Ga(-2)", "centre": "repulsive", "energy_released_eV": {"HSE06": 0.74, "DD-r²SCAN": 0.73, "HISS": 0.95, "r²SCAN": 0.52}, "barrier_on_the_curves_eV": {"HSE06": 0.18, "DD-r²SCAN": 0.19, "HISS": 0.21, "r²SCAN": 0.13}, "Marcus's_barrier_eV": {"HSE06": 0.33, "DD-r²SCAN": 0.38, "HISS": 0.36, "r²SCAN": 0.28}, "emitted_light_eV": {"HSE06": 0.49, "DD-r²SCAN": 0.5, "HISS": 0.6, "r²SCAN": 0.36}, "its_width_at_0_K_eV": {"HSE06": 0.17, "DD-r²SCAN": 0.17, "HISS": 0.21, "r²SCAN": 0.14}, "absorbed_light_that_frees_the_carrier_eV": {"HSE06": 0.92, "DD-r²SCAN": 0.89, "HISS": 1.2}, "doubts_on_the_cross_section": "With the coupling at Si_As–Zn_Ga(-1) instead, HSE06 gives 6e-21 cm².", "direct_multiphonon_cross_section_at_300_K_cm²": {"HSE06": 8.2e-20, "DD-r²SCAN": 5.5e-20, "HISS": 2.8e-20, "r²SCAN": 4e-19}, "its_range_among_the_hybrids_in_decades": 0.5, "in_HSE06": {"coupling_eV_per_u½Å": 0.0018, "coupling_taken_at": "Si_As–Zn_Ga(-2)", "Sommerfeld_factor_at_300_K": 0.24, "coefficient_at_300_K_cm³_per_s": 3.9e-12, "cross_section_cm²": {"150 K": 1.4e-21, "450 K": 4.9e-19}, "its_activation_energy_near_300_K_eV": 0.13}}, "hole_capture": {"reaction": "Si_As–Zn_Ga(-2) + h⁺ → Si_As–Zn_Ga(-1)", "centre": "attractive", "energy_released_eV": {"HSE06": 0.61, "DD-r²SCAN": 0.61, "HISS": 0.77, "r²SCAN": 0.44}, "barrier_rests_on_an_extended_curve_in": "HSE06, DD-r²SCAN, HISS and r²SCAN", "barrier_on_the_curves_eV": {"HSE06": 0.47, "DD-r²SCAN": 0.65, "HISS": 0.5, "r²SCAN": 0.35}, "Marcus's_barrier_eV": {"HSE06": 0.18, "DD-r²SCAN": 0.23, "HISS": 0.19, "r²SCAN": 0.18}, "emitted_light_eV": {"HSE06": 0.43, "DD-r²SCAN": 0.46, "HISS": 0.52}, "its_width_at_0_K_eV": {"HSE06": 0.12, "DD-r²SCAN": 0.11, "HISS": 0.15}, "absorbed_light_that_frees_the_carrier_eV": {"HSE06": 0.86, "DD-r²SCAN": 0.84, "HISS": 1.11, "r²SCAN": 0.6}, "doubts_on_the_cross_section": "In HSE06 the capture releases over three times its relaxation energy, where one vibration gives far too little, and other routes usually take over. An attractive centre often captures much faster through its hydrogen-like states.", "direct_multiphonon_cross_section_at_300_K_cm²": {"HSE06": 1.5e-17, "DD-r²SCAN": 7e-19, "HISS": 8e-18, "r²SCAN": 2e-16}, "its_range_among_the_hybrids_in_decades": 1.3, "in_HSE06": {"coupling_eV_per_u½Å": 0.033, "coupling_taken_at": "Si_As–Zn_Ga(-1)", "Sommerfeld_factor_at_300_K": 8.7, "coefficient_at_300_K_cm³_per_s": 2.3e-10, "cross_section_cm²": {"150 K": 7.5e-19, "450 K": 1.2e-16}, "its_activation_energy_near_300_K_eV": 0.13}}, "agreement_between_methods": {"the_level_lies": {"in the gap's lower half": "HSE06, DD-r²SCAN, HISS and r²SCAN"}, "the_lower_barrier_on_the_curves_is": {"the electron's": "HSE06, DD-r²SCAN, HISS and r²SCAN"}, "the_electron's_capture_is": {"inverted": "HSE06, DD-r²SCAN, HISS and r²SCAN"}, "the_hole's_capture_is": {"inverted": "HSE06, DD-r²SCAN, HISS and r²SCAN"}, "range_of_λ_among_the_hybrids_as_percent_of_its_mean": 45}, "atoms_in_HSE06": {"orbital_that_takes_the_carrier": "By Löwdin's projections at x = 0.5 and one k-point, which can make like atoms differ, it has 38% on Si1 (mostly p), and 11% on the half of the atoms that is furthest from the defect.", "bonds_and_near_distances_that_change_most_Å_from_-1_to_-2": ["Zn1–Si1 2.545 → 2.348", "As3–Ga4 2.448 → 2.419", "As2–Ga5 2.448 → 2.419", "As1–Zn1 2.431 → 2.457", "As1–Ga6 2.445 → 2.420", "Ga2–Si1 2.383 → 2.358"], "columns": "atom | place at x = 0, in Å from the defect's middle | move to x = 1, in Å | moments at x = 0 and 1, in μB | Bader charges likewise", "nearest_atoms": ["Zn1 | -0.74 -0.73 -0.74 | 0.07 0.05 0.07 | 0.14 0.00 | 0.51 0.47", "Si1 | 0.74 0.73 0.74 | -0.06 -0.05 -0.06 | 0.33 0.00 | -0.27 -0.23", "Ga1 | 2.08 -0.71 2.08 | -0.01 0.07 -0.01 | 0.02 0.00 | 0.64 0.60", "Ga2 | -0.72 2.07 2.07 | 0.09 0.00 0.00 | 0.03 0.00 | 0.64 0.60", "Ga3 | 2.07 2.07 -0.72 | 0.00 0.00 0.09 | 0.03 0.00 | 0.64 0.60", "As1 | -2.11 0.73 -2.11 | -0.01 -0.05 -0.01 | 0.03 0.00 | -0.80 -0.79", "As2 | 0.74 -2.10 -2.10 | -0.05 -0.02 -0.02 | 0.04 0.00 | -0.80 -0.80", "As3 | -2.10 -2.10 0.74 | -0.02 -0.02 -0.05 | 0.04 0.00 | -0.80 -0.80", "Ga4 | -3.52 -3.52 -0.67 | -0.01 -0.02 0.00 | 0.01 0.00 | 0.81 0.81", "Ga5 | -0.67 -3.52 -3.52 | 0.00 -0.02 -0.01 | 0.01 0.00 | 0.81 0.80", "Ga6 | -3.52 -0.68 -3.52 | -0.01 0.00 -0.01 | 0.01 0.00 | 0.81 0.80"]}, "curves_in_HSE06": {"columns": "x | Q in u½Å | the cell's energy in eV above its own minimum, of Si_As–Zn_Ga(-1) | of Si_As–Zn_Ga(-2). Brackets mark a point that the curve leaves out, as one charge's electrons are changing their state there or before it, and a dash one that wasn't obtained.", "points": ["-4.31 | -9.71 | 2.571 | (4.198)", "-3.08 | -6.95 | 1.382 | 2.843", "-1.97 | -4.45 | 0.588 | 1.680", "-0.93 | -2.10 | 0.135 | 0.787", "0.00 | 0.00 | 0.000 | 0.234", "0.25 | 0.56 | 0.010 | 0.136", "0.50 | 1.13 | 0.040 | 0.062", "0.75 | 1.69 | 0.091 | 0.016", "1.00 | 2.25 | 0.162 | 0.000", "1.75 | 3.94 | (0.500) | 0.164", "2.40 | 5.41 | (0.991) | 0.640", "2.99 | 6.75 | – | 1.445", "3.56 | 8.02 | – | 2.653"]}, "host_crystal": {"primitive_cell_Å": ["2.8340 -2.8341 0.0000", "-2.8340 0.0000 -2.8340", "2.8340 2.8341 0.0000"], "supercell_matrix": [[3, 6, 3], [3, 0, 3], [3, 0, -3]], "nearest_image_Å": 17, "means_over_directions_in_r²SCAN": {"optical_permittivity": 11.67, "static_permittivity": 13.6, "mean_longitudinal_optical_phonon_meV": 36}, "masses_of_one_band_and_valley_in_HSE06": {"electron": {"density_of_states": 0.061, "harmonic_mean": 0.061}, "hole": {"density_of_states": 0.58, "harmonic_mean": 0.13}}}, "notes_on_the_results": {"notes_with_values_in_HSE06_unless_they_name_another_method": ["In the search for starts this pair at -2 lay above its separated parts at every Fermi level, so there it isn't bound, and would last only while they can't move.", "In this host bonds that should be equal can come out slightly unequal. "]}, "run_times": ["HSE06 relaxation and search for lower electronic states in our DFT code, 3 runs (216 atoms): 25 to 32 s each on one H100.", "HSE06 in our DFT code: both charges' relaxations, the points of both curves, and the searches for lower electronic states (216 atoms): 253 s on one H100.", "HSE06 relaxation of the perfect supercell, and band edges in the primitive cell, in our DFT code (216 atoms): 13 s on one H200.", "HSE06 electron–phonon couplings with the band edges in our DFT code (216 atoms): 178 s on one H100.", "DD-r²SCAN in our DFT code: both charges' relaxations, the points of both curves, and the searches for lower electronic states (216 atoms): 377 s on one H100.", "DD-r²SCAN relaxation of the perfect supercell, and band edges in the primitive cell, in our DFT code (216 atoms): 17 s on one H100.", "HISS in our DFT code: both charges' relaxations, the points of both curves, and the searches for lower electronic states (216 atoms): 300 s on one H100.", "HISS relaxation of the perfect supercell, and band edges in the primitive cell, in our DFT code (216 atoms): 24 s on one H100.", "r²SCAN in our DFT code: both charges' relaxations, the points of both curves, and the searches for lower electronic states (216 atoms): 1,977 s on 32 vCPUs (AMD EPYC 9755).", "r²SCAN relaxation of the perfect supercell, and band edges in the primitive cell, in our DFT code (216 atoms): 34 s on 32 vCPUs (AMD EPYC)."]}